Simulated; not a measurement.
{"formula": "Gd5Y3O12", "space_group": "I2_12_12_1", "property": "lattice thermal conductivity", "of": {"temperature_K": 300}, "method": {"name": "the phonons' Boltzmann equation with three-phonon, four-phonon and isotope scattering but none by spins, and wave-like tunnelling between branches, on forces from r²SCAN", "program": "The DFT code, phono3py 4.13 and FourPhonon 1.3, with our own scripts for the force constants", "known_error": "In our test of r²SCAN near 300 K on 44 crystals that are bonded in three dimensions, it lay typically 13% above single crystals' measured values and 50% above polycrystals', and one in ten was off by a factor of 2. None of those was a metal or a magnet, or held hydrogen."}, "notes": ["Gd and Y are ordered here on sites with like surroundings, over which a real sample may mix them at random. The conductivity is the ordered model's. Scattering by disorder is left out, so the disordered alloy's may be several times lower, above all where it mixes unlike masses.", "The conductivity is a mean over directions, for the perfect lattice as it is at 0 K, whether or not that survives to this temperature.", "The force constants were fitted to the forces in 70 randomly displaced supercells, with Born charges found by perturbation theory with PBEsol, on the crystal as relaxed in that.", "The forces are those of the ferrimagnetic state that was calculated, at 0 K. Heat that the spins carry is left out, and so is their scattering of phonons. That scattering would lower the lattice's part, above all where the spins are disordered. In our test at 300 K, MnF₂, MnO and MnTe, and NiO and Fe₂O₃ with a U, came out at 0.7 to 1.4 times their measured conductivities, but Cr₂O₃ at 3.4 times.", "The strongest bonds set the cubic forces' share, which says little of a loosely held atom.", "The carriers' medians are weighted by the heat that each mode carries, and that of the free path needn't be the product of the other two. These medians follow whichever modes still carry the heat, so more scattering can raise them.", "Branches are counted from the lowest at each wavevector.", "The phonons' mesh has 250 wavevectors, and a listed mode's share of the heat is that of all its equivalent wavevectors together. The modes nearest Γ also stand for the longer waves that the mesh misses, so their shares, and those of the lowest frequencies, depend on the mesh.", "Tunnelling between branches is in the conductivity, and is left out of the shares of the heat and of the medians.", "An element's sites are numbered in the order in which the structure lists them.", "The heat capacity and the diffusivity too are the vibrations' alone.", "Wavevectors q are in the reciprocal axes of the conventional cell.", "The remaining notes are on the crystal's structure and ground state.", "The gap in r²SCAN is typically 20 to 30% too narrow, by our tests.", "r²SCAN can choose the wrong magnetic order, or give one to a crystal that really has none."], "caution": "The crystal's structure or ground state is in some doubt; see the notes after the results.", "values": {"conductivity_W_per_m_K": 9.8, "conductivity_by_axis_W_per_m_K": {"a": 9.9, "b": 9.9, "c": 9.5}, "isotopically_pure_conductivity_W_per_m_K": 9.8, "conductivity_in_100_nm_grains_W_per_m_K": 4.5, "conductivity_by_axis_within_one_100_nm_grain_W_per_m_K": {"a": 4.5, "b": 4.6, "c": 4.3}, "frequency_below_which_heat_is_carried_in_100_nm_grains_cm-1": {"50%": 67, "90%": 130}, "percent_of_heat_by_the_lowest_three_branches_in_100_nm_grains": 61, "lattice_thermal_diffusivity_mm2_per_s": 4.4, "isochoric_heat_capacity_MJ_per_m3_K": 2.22, "heat_carriers": {"median_free_path_nm": 140, "median_speed_km_per_s": 2.9, "median_lifetime_ps": 42, "percent_of_heat_capacity_that_carries_half_the_heat": 0.44}, "frequency_below_which_heat_is_carried_cm-1": {"50%": 47, "90%": 93}, "percent_of_heat_by_frequency_cm-1": {"0 to 40": 40, "40 to 60": 26, "60 to 80": 18, "80 to 100": 8, "100 to 120": 4, "120 to 140": 2, "over 140": 4}, "percent_of_heat_by_branch": {"1": 28, "2": 24, "3": 29, "4": 2, "5": 3, "6": 1, "7 to 120": 13}, "modes_that_carry_the_most_heat": [{"branch": 3, "at": "q = (0, 0, 1/5)", "equivalent_wavevectors": 2, "frequency_cm-1": 35, "speed_km_per_s": 5.6, "lifetime_ps": 100, "percent_of_heat": 3.4}, {"branch": 3, "at": "q = (1/5, 0, 0)", "equivalent_wavevectors": 2, "frequency_cm-1": 35, "speed_km_per_s": 5.5, "lifetime_ps": 100, "percent_of_heat": 3.4}, {"branch": 3, "at": "q = (0, 1/5, 0)", "equivalent_wavevectors": 2, "frequency_cm-1": 35, "speed_km_per_s": 5.5, "lifetime_ps": 100, "percent_of_heat": 3.4}, {"branch": 3, "at": "q = (1/5, 1/5, 1/5)", "equivalent_wavevectors": 8, "frequency_cm-1": 62, "speed_km_per_s": 5.5, "lifetime_ps": 27, "percent_of_heat": 2.6}, {"branch": 3, "at": "q = (1/5, 1/5, 0)", "equivalent_wavevectors": 4, "frequency_cm-1": 50, "speed_km_per_s": 5.5, "lifetime_ps": 43, "percent_of_heat": 2.4}, {"branch": 3, "at": "q = (0, 1/5, 1/5)", "equivalent_wavevectors": 4, "frequency_cm-1": 50, "speed_km_per_s": 5.5, "lifetime_ps": 43, "percent_of_heat": 2.4}, {"branch": 3, "at": "q = (1/5, 0, 1/5)", "equivalent_wavevectors": 4, "frequency_cm-1": 50, "speed_km_per_s": 5.5, "lifetime_ps": 43, "percent_of_heat": 2.4}, {"branch": 1, "at": "q = (1/5, 0, 1/5)", "equivalent_wavevectors": 4, "frequency_cm-1": 24, "speed_km_per_s": 2.7, "lifetime_ps": 160, "percent_of_heat": 2.2}], "heat_capacity_weighted_anharmonic_linewidth_percent_of_frequency": 1.5, "cubic_forces_at_classical_thermal_displacements_percent_of_harmonic": 14, "four_phonon_percent_of_heat_carrying_phonons_scattering": 2, "tunnelling_percent_of_conductivity": 6}, "structure": {"cell": {"a": 10.723, "b": 10.728, "c": 10.736}, "sites": [["Gd", "4a", 0.0322, 0, 0.25], ["Gd", "4b", 0.25, 0.4686, 0], ["Gd", "4b", 0.25, 0.9676, 0], ["Gd", "4c", 0, 0.25, 0.0316], ["Gd", "4c", 0, 0.25, 0.5331], ["Y", "4a", 0.5329, 0, 0.25], ["Y", "8d", 0.2488, 0.2498, 0.7507], ["O", "8d", 0.1088, 0.3497, 0.8779], ["O", "8d", 0.1113, 0.1528, 0.3788], ["O", "8d", 0.1195, 0.1092, 0.6536], ["O", "8d", 0.1216, 0.3893, 0.1522], ["O", "8d", 0.1518, 0.3792, 0.6122], ["O", "8d", 0.1525, 0.1214, 0.1103]], "relaxed_in": "r²SCAN", "starting_structure": "a calculated one from the Materials Project"}, "ground_state": {"method": "r²SCAN", "program": "dft", "energy_above_hull_meV_per_atom": 0, "magnetic_order": "ferrimagnetic", "kind_of_order_is_decided_in_this_method": false}, "notes_on_the_results": {"notes": ["The conductivity would be 2% higher without four-phonon scattering, and unchanged in the relaxation-time approximation.", "Our own correction for the longest sound waves, which phono3py's mesh samples poorly, gives 16% of the conductivity.", "The grains' walls are taken to scatter every phonon. The conductivity in grains includes 0.57 W/(m K) of tunnelling, which was calculated again with the walls' scattering added to the modes' widths. The values by axis within one grain include tunnelling.", "Tunnelling isn't calculated again for the mean values without four-phonon scattering and with one isotope of each element, but is held at 0.56 W/(m K).", "By the fitted force constants, the lowest optical mode at Γ is 95 cm⁻¹, with 93% of its kinetic energy on Gd (39% on Gd3 and 20% on Gd5); and the lowest mode of the waves that double the cell, at q = (1/2, 0, 1/2), is 56 cm⁻¹, with 75% of its kinetic energy on Gd (25% on Gd1 and 15% on Gd4), 13% on Y (13% on Y2) and 12% on O. A mode can be low because its atoms are heavy, so these shares needn't show which atom is held most loosely.", "A separate calculation of its harmonic spectrum, by frozen waves, found no imaginary mode at its own wavevectors.", "The remaining notes are on the crystal's structure and ground state.", "The magnetic order is undecided, since the lowest states are too close to rank with confidence."]}, "run_times": {"this_property": ["Drawing of randomly displaced supercells: 6 s on 4 vCPUs (AMD EPYC).", "r²SCAN single point, 74 runs (spin-polarised): from 50 s (120 atoms, 2 k-points) to 4.2 min (200 atoms, 4 k-points) on 16 vCPUs (AMD EPYC), summing to 2.5 h.", "PBEsol single point, 2 runs (40 atoms, spin-polarised): 32 s (3×3×3 k-mesh) and 53 s (72 k-points) on 16 vCPUs (AMD EPYC).", "PBEsol relaxation (40 atoms, 3×3×3 k-mesh, spin-polarised, 6 steps): 48 s on 16 vCPUs (AMD EPYC).", "PBEsol single point with band energies, 3 runs (40 atoms, 72 k-points, spin-polarised): from 69 s (bands at 15 k-points) to 99 s (bands at 39 k-points) on 16 vCPUs (AMD EPYC), summing to 4.3 min.", "PBEsol DFPT permittivity and Born charges with their ground state (40 atoms, 3×3×3 k-mesh, spin-polarised): 17 min on 16 vCPUs (AMD EPYC).", "phono3py and FourPhonon, phonon Boltzmann transport with three-phonon scattering and randomly sampled four-phonon processes, after a fit of force constants to given forces (40 atoms, 250 three-phonon q-points): 20 min on 16 vCPUs (AMD EPYC).", "Together these used 52 vCPU-hours."]}}